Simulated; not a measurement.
{"formula": "WO3", "space_group": "P2_1/c", "property": "point defect", "of": {"defect": "interstitial Ru"}, "method": {"name": "HSE06 supercell at one k-point, with the atoms relaxed from where r²SCAN left them after a search in PBEsol, and corrected for its size, with r²SCAN's changes of energy in a larger supercell of 160 atoms", "program": "VASP 6.6.1, with our DFT code for the band gap and the permittivities, and pydefect 0.10.1 for the correction", "known_error": "Twelve levels of V to Ni in five semiconductors, none an oxide or halide, lay 0.2 eV too near the valence band on average and up to 0.75; those tests had no larger supercell, no relaxation in the hybrid and no 4d or 5d guest. This method failed a later check on impurities of many sorts, though it would have passed without the cases in Ge. It missed 11 of 52 measured levels, and we allowed at most a fifth. With each missed one put at a band edge, it was off by 17% of the gap on average, and a guess of mid-gap by 24%. That leaves out 54 more, which it hadn't settled or hadn't been run for. Of the 33 in hosts other than Ge it missed 2, and was off by 9%, against that guess's 24%."}, "notes": ["Charges from +4 to 0 were calculated, in a supercell of 64 atoms whose images lie 10.4 Å apart. There, at one mean-value k-point, away from Γ, VASP relaxed 27 defect structures with PBEsol, and then, with r²SCAN, the best at each charge that the defect held. A relaxation stops, often at its first step in the second functional, once it is predicted to gain under 4 meV more in the first or 8 meV in the second, and that gain is counted. One that runs out of steps may have up to 50 meV left. The size correction (after Kumagai and Oba) uses a static permittivity of 10 to 60 by axis.", "Where Ru has a partly filled d or f shell, its levels are less sure, since its starting structures and spins come from semilocal functionals, and a hybrid too can misplace such a shell.", "No charge more positive than +4 was calculated, though it may reach one, so a level may be missing. Each charge's spin was chosen at a k-point that splits degenerate levels, and in PBEsol unless another came close there, so a higher one may be the true one. Only its likeliest places were calculated, so a lower one may have been missed. Only the nearest neighbours are listed, so longer bonds may be left out.", "In such a compound of W, HSE06's gap may be too wide as well as too narrow, and the levels' depths err with it.", "The remaining notes are on the crystal's structure and ground state.", "The gap in r²SCAN is typically 20 to 30% too narrow, by our tests."], "caution": "Some of these results are doubtful; see the notes after them.", "structure": {"cell": {"a": 5.285, "b": 5.193, "c": 7.742, "beta": 91.37}, "sites": [["W", "4e", 0.2458, 0.2351, 0.2139], ["O", "4e", 0.0395, 0.5372, 0.2827], ["O", "4e", 0.2482, 0.1849, 0.4941], ["O", "4e", 0.4687, 0.5315, 0.7173]], "relaxed_in": "r²SCAN", "starting_structure": "a calculated one from the Materials Project"}, "values": {"host_band_gap_eV": 3.08, "stable_charges": [4, 3, 2, 1, 0], "further_charges_may_be_stable": true, "transition_levels": [{"charges": "+4/+3", "above_valence_band_eV": 1.88, "below_conduction_band_eV": 1.2}, {"charges": "+3/+2", "above_valence_band_eV": 2.43, "below_conduction_band_eV": 0.65}, {"charges": "+2/+1", "above_valence_band_eV": null, "below_conduction_band_eV": null}, {"charges": "+1/0", "above_valence_band_eV": null, "below_conduction_band_eV": null}], "capture_of_a_carrier": {"charge_before": 3, "captures": "hole", "zero_phonon_line_eV": 1.88, "relaxation_energy_eV": 1.02, "mean_phonon_energy_meV": 68, "huang_rhys_factor": 15.1, "classical_barrier_to_nonradiative_capture_eV": 0.18, "emission_peak_if_radiative_eV": 0.86, "emission_width_at_300_K_eV": 0.67}}, "ground_state": {"method": "r²SCAN", "program": "our DFT code", "energy_above_hull_meV_per_atom": 0, "magnetic_order": "none"}, "notes_on_the_results": {"notes": ["VASP then relaxed the perfect cell and four of the defect's structures in HSE06, on the same lattice. The perfect cell's atoms moved by up to 0.06 Å, which gained 0.16 eV, and the defect's structures were given the same moves beforehand. The valence-band top is the perfect cell's highest level, moved by r²SCAN's step from its k-point to the true top. The gap of 3.08 eV is HSE06's by our DFT code on r²SCAN's structure, less the 0.01 eV by which relaxing narrowed it at the cell's k-point. These values leave out spin–orbit coupling, which narrows the ground state's gap by 0.02 eV.", "A carrier that is widely spread in r²SCAN isn't shown to be localised in the hybrid. In so small a cell its exchange with itself and the size correction then make its level too deep, so that isn't settled.", "With r²SCAN, VASP also relaxed the states that are stable or nearly so in a larger supercell, of 160 atoms whose images lie 13.9 Å apart, and corrected them likewise. That changed their energies by +0.12 eV at +4, +0.07 eV at +3 and +0.01 eV at +2. HSE06 wasn't run in that cell, and its energies at those charges are given the same changes.", "As the Fermi level rises through the gap, the defect's charge goes from +4 to +3, then +2, then +1, then 0. (+4/+3) lies 1.88 eV above the valence-band top and 1.20 eV below the conduction-band bottom. (+3/+2) lies 2.43 eV above the valence-band top and 0.65 eV below the conduction-band bottom. (+2/+1) isn't settled, and came out 2.65 eV above the valence-band top and 0.43 eV below the conduction-band bottom. (+1/0) isn't settled: at a charge of 0, a further electron may well be held like the one before it, but this method can't show by how much. It isn't known whether the defect can turn negative.", "Counting from the valence-band top, the study from r²SCAN's energies, in HSE06's gap of 3.09 eV on r²SCAN's structure, has (+4/+3) at 1.98 eV; (+3/+2) at 2.44 eV; (+2/+1) shallow, about 0.064 eV from the conduction-band bottom by a hydrogen-like model; (+1/0) shallow, about 0.016 eV from the conduction-band bottom by a hydrogen-like model.", "At a charge of +2, it has 6 O at 2.03 to 2.24 Å. At a charge of +1, with one unpaired electron and 78% of the atoms' spin on seven W, it has 6 O at 2.03 to 2.26 Å. At a charge of +3, with one unpaired electron and 87% of the atoms' spin on one Ru, it has 6 O at 1.97 to 2.23 Å. At a charge of +4, with two unpaired electrons and 81% of the atoms' spin on one Ru, it has 6 O at 1.93 to 2.18 Å.", "The defect's own relaxation in HSE06 gained 0.14 eV at +4, 0.07 eV at +3, 0.02 eV at +2 and 0.21 eV at +1.", "At a charge of +3 the defect can capture a hole from the valence-band top, which frees 1.88 eV. The atoms then move, by 3.1 amu^½ Å in mass-weighted distance, and give 1.02 eV to phonons, so the emission peaks at 0.86 eV. Of that relaxation, 0.52 eV is the correction for the cell's size, mostly for the ions' polarisation beyond it. The motion and its forces are only those within the cell. By the forces that set off that motion, the phonons' mean energy is 68 meV, and so the Huang–Rhys factor is 15. That makes the band 0.62 eV wide at half its height in the cold, and 0.67 eV at 300 K. The two states' parabolas cross 0.18 eV up, which is the classical barrier to capture without light. Any error in HSE06's gap passes into these energies. Stiff modes rule the phonons' mean energy, so the Huang–Rhys factor is a lower bound. This isn't the light of a transition within Ru's own d or f shells, which wasn't calculated. In our one test, HSE06 put the emission of C in GaN 0.6 eV too low.", "The functionals r²SCAN and HSE06 agree that this defect can turn positive (a donor level), and that it is stable at a charge of +4, +3, +2, +1 and 0. A level counts here however deep it is, and needn't dope the crystal. Further charges may be stable in each. The defect has no settled list of charges in DD-RSH-CAM. Of the levels that can be compared, (+4/+3) differs most: r²SCAN, HSE06 and DD-RSH-CAM put it 64%, 61% and 61% of the way up their gaps, and differ by 3% of the gap. Levels that aren't settled in HSE06 or DD-RSH-CAM are left out of this comparison, and the functionals may differ more on those. These results aren't independent: each hybrid starts from r²SCAN's structures and spins and tries no other charge, and r²SCAN takes HSE06's band edges."]}, "run_times": {"this_property": ["Our DFT code, r²SCAN single point (16 atoms, 48 k-points): 5 s on 4 vCPUs (AMD EPYC).", "Our DFT code, HSE06 single point with band energies (16 atoms, 48 k-points, bands at 4 k-points): 72 s on 16 vCPUs (Intel Xeon).", "Our DFT code, r²SCAN single point with band energies (16 atoms, 96 k-points, bands at 4 k-points): 7 s on 4 vCPUs (AMD EPYC).", "Our DFT code, r²SCAN DFPT Γ-point phonons, permittivity and Born charges with their ground state (16 atoms, 72 k-points, further k-points of its own for the field's response): 84 s on 16 vCPUs (Intel Xeon).", "pydefect, finite-size charge corrections, 38 runs: 1 to 4 s each on 4 vCPUs, summing to 82 s.", "Its runs, timed or not, include those on the perfect crystal, and the semilocal search for the defect's structures."]}}